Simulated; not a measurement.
{"material": "amorphous SiO₂/largely crystalline HfO₂ with an oxide layer of Sn, at 3.6×10¹⁴ cations/cm²", "family": "thinner and thicker dipole layers between amorphous silica and largely crystalline hafnia", "design": {"dopant": "Sn", "codopant": null, "share": 50, "cations": 4}, "added_cations_1e14_per_cm2": {"Sn": 3.63}, "method": "Learned potentials made this structure. NEP89 quenched the two films, and PET-MAD relaxed them, and then, with every mass set to 25 u, melted the middle of the stack at 5000 K, held it at 3200 K for 4.5 ps, cooled it to 1400 K in 9 ps and then to 100 K, and relaxed it. r²SCAN at 500 eV (PAW, Γ point, dipole correction) then relaxed it for up to 12 steps, towards 0.12 eV/Å. Atoms tagged 0 stayed where the potentials put them, and those tagged 2 moved as one body. The undoped stacks' and crystalline oxides' values were calculated beforehand in the DFT code, with the same PAW files. A threshold shift is the vacuum step of a blank, which is the same stack with a layer of HfO₂, less this stack's. The blank's layer has as many cations as this one. What HSE06 adds to the blank is taken from a blank with eight. No cell was tested for whether bonds still join the silica to the hafnia.", "check_against_measurements": "At this dose the method failed its check. With La, Al and Y, mean shifts from the blank were 0.165 V off, where predicting no shift gives 0.166, though the three came out in the measured order. From the stack with no layer, which wasn't the check's zero, they were 0.05 V off. The measured values were interpolated or scaled from other doses, and the other elements and quantities are unchecked at this one. No measured shift was compared for Sn.", "limits": "There is no silicon channel, gate metal or fixed charge, and the layer was put at the interface by hand. The potentials have no explicit long-range electrostatics. PET-MAD's energies favour large dipoles more than r²SCAN's do, so it probably exaggerates differences between layers. The slab's free faces can set its gap. The melt's height is fixed by an assumed volume for each oxide, which the added thickness mostly repeats.", "note": "This is one small glass. Its step scatters from glass to glass by 0.6 to 1.2 V, depending on the layer, so only the mean of many is a prediction. A state's shares are as the DFT code divides it among the atoms, and another division would give other shares.", "zero_of_the_shifts": "The blank only adds HfO₂ to HfO₂, which should shift nothing, yet its vacuum step lies 0.21 ± 0.05 V from that of the stack with no layer, for an unknown cause. So the zero of these shifts is unsure by about that much, and those from the blank were mostly more negative than the measured ones. This layer's mean shift is negative from the blank and positive from the stack with no layer, so the calculation doesn't show which way it moves a threshold.", "threshold_shift_of_all_cells_V": {"mean": -0.082, "standard_error": 0.066, "cells": 118, "mean_from_the_stack_with_no_layer": 0.111}, "r2SCAN": {"vacuum_step_hafnia_less_silica_eV": -1.504, "slab_gap_eV": 3.763, "highest_filled_state_shares": {"Si": 0.0, "O": 0.95, "Hf": 0.04, "Sn": 0.0}, "lowest_empty_state_shares": {"Si": 0.04, "O": 0.59, "Hf": 0.1, "Sn": 0.27}, "threshold_shift_V": 0.351, "largest_force_left_eV_per_angstrom": 0.273, "dopants": {"Sn": {"effective_coordination_number": 5.37, "oxygen_bond_angstrom": 2.035, "share_of_its_oxygens_on_Si": 0.32, "share_of_its_oxygens_on_Hf": 0.79}}, "Si_O_Si_bridges": 42, "oxygens_on_one_Si": 12, "O_O_bonds": 0}, "structure_from_the_learned_potentials": {"cell_angstrom": [10.5, 10.5, 28.0], "elements": "Si O O O O Si O Si O O O O O O O O Si O O O O Si Si O Si Si Si Si O O O O O O O O O Si O O O Si Si O O O Si O Si Si Si Si O O Si O O O O O O O Si Si O O Si Si O Si O O Hf O O O Hf O O Hf O Hf Hf Hf O O O Hf Hf Hf O O O O O O O O O O O Hf O Hf Hf O O O Hf Hf O Hf O Hf O O O O O Hf Hf O O O O O Hf O O O O Hf Hf O Hf O O O O O O O Hf Hf O Sn O O O O O Sn Sn O O Sn", "tags": "111110011001101000000000011101110111111111001001100110110110101100000001212111111121211212121212122122221121111111212222212221112212211122221222111111111111", "positions_angstrom": [[2.557, 9.731, 10.956], [5.447, 3.875, 11.326], [6.036, 9.81, 18.45], [1.933, 6.228, 12.511], [3.939, 10.372, 10.422], [8.188, 0.898, 6.872], [1.486, 5.811, 5.223], [3.031, 9.567, 13.912], [8.864, 7.685, 17.213], [5.612, 6.841, 7.219], [10.018, 4.666, 8.482], [8.129, 3.592, 10.225], [8.496, 7.587, 12.884], [2.063, 1.444, 7.843], [8.701, 9.002, 10.518], [3.98, 1.221, 5.894], [5.26, 0.381, 6.465], [0.76, 6.857, 7.538], [5.217, 0.581, 8.065], [10.128, 4.132, 5.976], [8.543, 2.496, 7.198], [6.962, 6.324, 8.018], [1.515, 7.2, 6.132], [6.756, 0.891, 6.06], [4.861, 9.972, 9.174], [1.486, 6.802, 11.051], [9.474, 2.56, 10.443], [8.524, 1.594, 12.754], [9.312, 0.175, 5.897], [10.417, 7.16, 11.096], [7.197, 5.658, 11.863], [10.074, 4.069, 14.348], [3.102, 7.544, 6.346], [7.469, 0.661, 13.487], [2.84, 3.378, 12.504], [1.805, 9.763, 15.002], [6.26, 9.45, 9.796], [8.468, 3.91, 14.352], [1.397, 10.466, 10.14], [10.314, 1.786, 9.22], [6.51, 5.473, 9.359], [4.411, 3.807, 12.66], [1.259, 4.335, 5.936], [4.125, 8.691, 8.48], [1.627, 5.768, 9.806], [7.865, 5.227, 7.152], [2.407, 1.551, 6.212], [2.408, 8.131, 10.815], [7.368, 6.475, 13.244], [0.943, 5.465, 8.359], [9.067, 4.085, 7.231], [7.742, 9.159, 9.218], [8.723, 1.296, 11.195], [0.387, 9.993, 7.762], [9.434, 8.262, 11.756], [3.527, 4.361, 17.073], [1.448, 0.438, 5.516], [4.419, 10.228, 14.423], [1.334, 7.836, 17.172], [7.754, 7.709, 8.451], [0.058, 3.153, 11.495], [8.077, 10.421, 8.217], [6.84, 4.567, 10.7], [3.047, 6.326, 13.714], [0.643, 8.482, 5.579], [5.111, 9.277, 6.14], [0.287, 9.986, 6.139], [4.492, 8.036, 7.024], [2.027, 2.975, 5.479], [0.948, 0.635, 8.763], [1.867, 4.512, 7.439], [7.651, 2.841, 15.348], [8.471, 9.691, 21.239], [10.046, 1.405, 13.526], [4.59, 9.684, 22.725], [6.016, 2.694, 18.995], [9.848, 0.907, 18.695], [0.707, 9.873, 18.462], [8.78, 2.761, 19.15], [0.992, 3.081, 13.327], [5.678, 1.704, 16.728], [7.785, 9.478, 17.168], [0.636, 0.93, 22.336], [4.988, 8.011, 18.618], [7.356, 0.942, 20.956], [9.512, 9.866, 16.004], [6.361, 7.696, 16.894], [5.887, 0.937, 22.349], [10.182, 4.375, 18.598], [3.228, 6.175, 21.245], [3.515, 9.57, 19.075], [1.781, 9.677, 22.763], [7.805, 5.407, 14.419], [4.59, 6.179, 22.726], [3.95, 8.364, 16.734], [1.782, 6.174, 22.764], [8.745, 4.463, 17.206], [7.035, 6.191, 22.777], [1.785, 2.676, 22.762], [8.791, 6.124, 19.179], [4.64, 4.435, 20.761], [0.638, 7.928, 22.34], [4.636, 0.932, 20.764], [0.637, 4.427, 22.339], [2.219, 2.777, 16.93], [3.476, 2.703, 19.055], [4.593, 2.687, 22.718], [3.511, 7.972, 13.818], [6.054, 1.38, 14.759], [10.26, 7.863, 18.648], [3.544, 6.324, 18.822], [4.787, 1.057, 18.549], [1.758, 2.372, 15.068], [7.386, 2.84, 17.463], [9.883, 0.942, 20.752], [0.78, 6.109, 18.875], [9.887, 7.936, 20.756], [4.64, 7.927, 20.767], [9.84, 9.691, 22.71], [5.887, 4.437, 22.351], [8.473, 6.191, 21.245], [0.99, 4.461, 17.019], [7.358, 7.939, 20.959], [7.036, 2.688, 22.771], [7.033, 9.688, 22.768], [8.784, 9.551, 19.104], [4.829, 4.443, 18.641], [6.069, 6.284, 19.023], [2.109, 0.927, 20.948], [9.841, 6.185, 22.718], [0.654, 2.344, 18.199], [8.471, 2.692, 21.24], [3.226, 9.678, 21.246], [6.144, 7.32, 13.865], [7.517, 6.102, 17.602], [6.227, 4.558, 17.178], [9.885, 4.439, 20.755], [2.114, 7.926, 20.955], [7.358, 4.444, 20.96], [2.11, 4.427, 20.95], [3.147, 0.875, 17.178], [9.844, 2.687, 22.712], [5.889, 7.934, 22.354], [3.226, 2.679, 21.241], [2.484, 10.153, 12.528], [5.365, 8.47, 15.226], [8.259, 0.98, 17.457], [6.638, 9.95, 15.587], [10.366, 9.279, 12.612], [2.447, 6.025, 15.15], [8.107, 3.158, 12.939], [2.343, 9.564, 17.32], [10.383, 10.112, 14.363], [4.283, 5.358, 13.276], [5.095, 2.747, 13.713], [2.232, 6.021, 17.187]]}, "structure_after_r2SCAN": {"cell_angstrom": [10.5, 10.5, 28.0], "elements": "Si O O O O Si O Si O O O O O O O O Si O O O O Si Si O Si Si Si Si O O O O O O O O O Si O O O Si Si O O O Si O Si Si Si Si O O Si O O O O O O O Si Si O O Si Si O Si O O Hf O O O Hf O O Hf O Hf Hf Hf O O O Hf Hf Hf O O O O O O O O O O O Hf O Hf Hf O O O Hf Hf O Hf O Hf O O O O O Hf Hf O O O O O Hf O O O O Hf Hf O Hf O O O O O O O Hf Hf O Sn O O O O O Sn Sn O O Sn", "tags": "111110011001101000000000011101110111111111001001100110110110101100000001212111111121211212121212122122221121111111212222212221112212211122221222111111111111", "positions_angstrom": [[2.547, 9.738, 10.897], [5.515, 3.677, 11.103], [6.291, 9.43, 18.023], [1.996, 6.111, 12.333], [3.911, 10.417, 10.382], [8.188, 0.898, 6.872], [1.486, 5.811, 5.223], [3.201, 9.333, 13.711], [9.139, 7.383, 16.7], [5.612, 6.841, 7.219], [10.018, 4.666, 8.482], [8.135, 3.543, 9.954], [8.601, 7.421, 12.826], [2.063, 1.444, 7.843], [8.694, 9.006, 10.57], [3.98, 1.221, 5.894], [5.26, 0.381, 6.465], [0.76, 6.857, 7.538], [5.217, 0.581, 8.065], [10.128, 4.132, 5.976], [8.543, 2.496, 7.198], [6.962, 6.324, 8.018], [1.515, 7.2, 6.132], [6.756, 0.891, 6.06], [4.861, 9.972, 9.174], [1.524, 6.83, 10.964], [9.478, 2.573, 10.2], [8.535, 1.466, 12.421], [9.312, 0.175, 5.897], [10.497, 7.278, 11.051], [7.354, 5.458, 11.698], [10.157, 3.934, 14.07], [3.102, 7.544, 6.346], [7.442, 0.491, 13.008], [2.896, 3.172, 12.321], [2.066, 9.402, 14.874], [6.258, 9.451, 9.807], [8.552, 3.704, 14.094], [1.344, 10.505, 10.174], [10.353, 1.831, 9.026], [6.457, 5.45, 9.3], [4.476, 3.607, 12.415], [1.259, 4.335, 5.936], [4.125, 8.691, 8.48], [1.654, 5.758, 9.769], [7.865, 5.227, 7.152], [2.407, 1.551, 6.212], [2.464, 8.142, 10.725], [7.499, 6.277, 13.06], [0.943, 5.465, 8.359], [9.067, 4.085, 7.231], [7.755, 9.162, 9.243], [8.764, 1.26, 10.862], [0.387, 9.993, 7.762], [9.498, 8.308, 11.813], [3.723, 3.952, 16.628], [1.448, 0.438, 5.516], [4.625, 9.995, 14.12], [1.589, 7.455, 16.839], [7.754, 7.709, 8.451], [0.076, 3.174, 11.246], [8.077, 10.421, 8.217], [6.864, 4.452, 10.527], [3.195, 6.151, 13.427], [0.643, 8.482, 5.579], [5.111, 9.277, 6.14], [0.287, 9.986, 6.139], [4.492, 8.036, 7.024], [2.027, 2.975, 5.479], [0.948, 0.635, 8.763], [1.867, 4.512, 7.439], [7.819, 2.508, 14.992], [8.734, 9.318, 20.774], [10.042, 1.36, 13.161], [4.853, 9.311, 22.26], [6.223, 2.356, 18.604], [10.08, 0.48, 18.161], [1.002, 9.455, 18.242], [9.041, 2.398, 18.686], [0.987, 2.949, 12.996], [5.836, 1.37, 16.352], [8.012, 9.146, 16.775], [0.899, 0.556, 21.87], [5.254, 7.636, 18.188], [7.619, 0.569, 20.49], [10.04, 9.979, 16.039], [6.618, 7.388, 16.455], [6.151, 0.564, 21.884], [10.395, 3.987, 18.14], [3.491, 5.802, 20.779], [3.801, 9.224, 18.653], [2.044, 9.304, 22.298], [7.881, 5.204, 14.272], [4.853, 5.806, 22.261], [4.206, 8.063, 16.346], [2.046, 5.801, 22.298], [8.973, 4.094, 16.732], [7.298, 5.818, 22.312], [2.048, 2.303, 22.297], [9.034, 5.774, 18.675], [4.903, 4.061, 20.296], [0.901, 7.554, 21.875], [4.899, 0.559, 20.298], [0.9, 4.054, 21.874], [2.422, 2.355, 16.585], [3.679, 2.33, 18.576], [4.856, 2.313, 22.253], [3.669, 7.774, 13.485], [6.15, 1.127, 14.385], [10.494, 7.492, 18.207], [3.792, 5.947, 18.389], [5.018, 0.681, 18.128], [1.555, 1.701, 14.731], [7.59, 2.497, 17.095], [10.146, 0.568, 20.287], [1.022, 5.692, 18.439], [10.151, 7.563, 20.291], [4.904, 7.554, 20.302], [10.104, 9.318, 22.245], [6.15, 4.064, 21.886], [8.736, 5.817, 20.779], [1.209, 4.045, 16.553], [7.621, 7.566, 20.494], [7.299, 2.315, 22.306], [7.296, 9.315, 22.303], [9.033, 9.156, 18.648], [5.062, 4.084, 18.176], [6.337, 5.922, 18.534], [2.372, 0.554, 20.482], [10.105, 5.812, 22.252], [0.904, 1.967, 17.827], [8.734, 2.318, 20.775], [3.489, 9.305, 20.781], [6.175, 7.044, 13.529], [7.77, 5.76, 17.077], [6.443, 4.207, 16.734], [10.148, 4.066, 20.29], [2.377, 7.553, 20.489], [7.621, 4.071, 20.495], [2.373, 4.053, 20.484], [3.361, 0.5, 16.765], [10.107, 2.314, 22.247], [6.152, 7.561, 21.888], [3.489, 2.306, 20.776], [2.503, 10.093, 12.485], [5.594, 8.259, 14.886], [8.288, 0.619, 17.179], [6.956, 9.674, 15.142], [10.358, 9.269, 12.786], [2.654, 5.772, 14.854], [8.143, 3.043, 12.648], [2.556, 9.186, 16.99], [10.85, 10.434, 14.335], [4.388, 5.17, 12.943], [5.147, 2.556, 13.475], [2.432, 5.62, 16.828]]}, "run_times": ["melt and quench of 2 cells with the learned potential PET-MAD, 64 runs (156 atoms): 2,024 to 5,084 s each on 4 vCPUs (AMD EPYC, Intel Xeon).", "r²SCAN relaxation, 128 runs (156 atoms): 91 to 918 s each on 16 vCPUs (AMD EPYC, Intel Xeon).", "HSE06 single point, 4 runs (156 atoms): 401 to 711 s each on 16 vCPUs (AMD EPYC, Intel Xeon)."]}